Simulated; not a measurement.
{"what": "the Mo 3d XPS line, atom by atom", "series": ["the Mo 3d line in this stack, by the atom's bonds and depth, with typical atoms of the commonest and the most unlike bondings", "the Mo 3d line of Mo in each bonding at an interface, from that of the Mo electrode there, by the stack"], "stack": "amorphous Al₂O₃ between Mo(110) electrodes", "model": "The clean cell has 245 atoms and an area of 112 Å², with sides of 10.3 and 10.9 Å. It repeats the electrode and the oxide with no vacuum, so it's a shorted capacitor with two interfaces, whose outer planes of metal are 18.4 Å apart. The electrode is 5 atomic planes of bcc Mo(110). It has r²SCAN's lattice. The oxide has its exact formula, with no further oxygen for the electrode. So thin a glass lies partly in layers along the electrodes. The learned potential PET-MAD melted the oxide and cooled it over 19 ps to its bulk's density, with springs that kept the electrode whole and the layers from mixing. r²SCAN took the lowest of 3 such stacks, moved oxygen between its faces and its middle to let out a frozen charge, tried 56 local disturbances on it (none of the last round lowered it by over 0.06 eV), and relaxed its atoms and period. It is one model, and a real interface has many structures. A barrier comes from a straight line through the oxide's inner potentials, extended towards the metal, though in a glass they can bend. ", "method": "XPS binding energies by ΔSCF in VASP 6.6.1, with plane waves to 420 eV and PAW potentials, in the meta-GGA r²SCAN, the meta-GGA LAK and the GGA PBEsol, each self-consistent. A binding energy is the total energy with one core electron taken from one atom, less the ground state's, with the atoms held. The valence electrons relax about the hole. The hole is spherical and has no spin, and the other core electrons are frozen, so there are no multiplets, spin–orbit splittings, satellites or widths. The structures were relaxed beforehand in our DFT code's r²SCAN. The runs have the one k-point (¼, ¼, 0), 0.2 eV of Gaussian smearing and no spin. The electron goes to the Fermi level, so the cell stays neutral. The hole's periodic images are removed by this study's own model of a Gaussian charge between grounded plates, with the oxide's calculated optical permittivity. The metal's electrons screen the hole, partly on its own atom, whose gain is counted in the bands within about 1 eV of the Fermi level. Holes are made only in the metal and within about 5.5 Å of it, since in so small a cell a further one and its images can pull the oxide's conduction band down to the Fermi level. The PAW files are Al_GW, Mo_sv and O. Where mixing didn't settle, a run went on by direct minimisation, and any error from FEXCP is that first try's.", "known_errors": "Against measurements, this study's HSE06 values (r²SCAN's at metals) were off on average by 0.32 eV (28.4%) in 55 shifts of atoms at interfaces or defects (with the right sign in 50 of the 51 of 0.3 eV or more), 0.33 eV (12.1%) in 16 shifts between layers (with the right sign in 16 of the 16 of 0.3 eV or more) and 0.42 eV (42% of a typical shift of 1 eV) in 38 lines counted from another element's or from a metal's Fermi level. Our marks are 25% with nine right signs in ten for each of the first two groups, and 0.5 eV for the third. By those, the first misses. Without GeO₂'s values, whose miss led us to change Ge's PAW file, the first group was 0.29 eV (26.6%) off, and the first misses. 49 more measured values have no calculated one. A measured peak's assignment to a bonding is itself often inferred, and some were measured on another shell, as Ga's and Ge's 3d. As a test of the frozen core, HSE06's shifts between gas molecules were set against all-electron ΔSCF in PySCF: Mo 3d was, in one shift, 0.33 eV (7%) too large. The oxide's binding energies include this model's interface dipole, and are probably too high: against 18 measurements, such stacks' barriers for electrons in our DFT code's HSE06 were 0.8 eV off on average (25%) with oxidised interfaces and 1.3 eV (42%) with stoichiometric ones, mostly too low. In r²SCAN, in two stacks on Ru, a 4 × 4 mesh of k-points lowered the metal's line by 0.12 to 0.13 eV, which can be most of a metal atom's shift, and six of the oxide's by up to 0.06 eV (6% of a shift of 1 eV). In four stacks, twice the area moved eight of the oxide's lines by −0.07 to +0.12 eV. It raised most those whose hole draws part of an electron into the oxide, as happens where the barrier is low. ", "conventions": "A shift is positive where the binding energy is higher, and counts from a layer's mean line in the clean stack: Mo 3d from that of the electrode. A mean line is that of the layer's regular inner atoms, with their mean initial state and the mean screening of up to three of them. In the oxide they are those 3 to 5.5 Å from the metal, which screens them more than it would a thick film, and so unevenly that this zero is uncertain by a few tenths of an eV. A shift's initial-state part is that of the core's Kohn–Sham level in the ground state, and its final-state part is the rest, which comes from how the hole is screened. Each binding energy is calculated as a difference from the same line in a gas, and put on an absolute scale by the measured Mo 3d₅/₂ at 233.9 eV in Mo(C₅H₅)₂H₂ (as given in Wiebelhaus, Inorg. Chem.). A shift uses no measured value. Bader charges are our DFT code's, in r²SCAN, without the hole. Atoms keep their numbers in the clean stack. A depth counts from the plane that divides two layers, which an interface's own atoms can lie on either side of.", "mean_lines": [{"line": "Mo 3d", "layer": "electrode", "inner_atoms": 16, "of_which_a_hole_counts_in_the_mean": 1, "shift_eV": "the zero", "Mo 3d₅/₂ binding energy from the Fermi level, eV": {"r²SCAN": 228.08, "LAK": 228.12, "PBEsol": 228.13}, "standard_deviation_of_their_initial_state_shifts_in_PBEsol_eV": 0.01}], "atoms_with_a_hole": [{"atom": "Mo71", "place": "in the electrode's outer plane at interface 1", "bonds_angstrom": {"Mo54": 2.562, "Al160": 2.569, "Mo51": 2.573, "Mo70": 2.58, "Mo75": 2.645, "Mo80": 2.788, "Mo65": 2.833, "Mo58": 3.02, "Mo49": 3.075, "Mo67": 3.155, "Mo68": 3.196}, "bader_charge": -0.48, "Mo 3d shift, eV": {"r²SCAN": -0.53, "LAK": -0.53, "PBEsol": -0.51}, "parts_of_PBEsol's_shift_eV": {"initial_state": -0.51, "final_state": 0.0}, "Mo 3d₅/₂ binding energy from the Fermi level, eV": {"r²SCAN": 227.54, "LAK": 227.59, "PBEsol": 227.63}}, {"atom": "Mo79", "place": "in the electrode's outer plane at interface 1", "bonds_angstrom": {"O169": 2.268, "Mo62": 2.608, "Mo78": 2.643, "Mo59": 2.724, "Mo80": 2.727, "Al136": 2.783, "Mo72": 2.955, "Mo64": 3.017, "Mo55": 3.184, "Mo76": 3.207}, "bader_charge": 0.06, "Mo 3d shift, eV": {"r²SCAN": -0.2, "LAK": -0.21, "PBEsol": -0.18}, "parts_of_PBEsol's_shift_eV": {"initial_state": -0.06, "final_state": -0.12}, "Mo 3d₅/₂ binding energy from the Fermi level, eV": {"r²SCAN": 227.88, "LAK": 227.91, "PBEsol": 227.95}}, {"atom": "Mo72", "place": "in the electrode's outer plane at interface 1", "bonds_angstrom": {"O181": 2.125, "Mo76": 2.607, "Mo73": 2.631, "Al199": 2.664, "Mo60": 2.736, "Mo55": 2.832, "Mo79": 2.955, "Al136": 3.059, "Mo77": 3.109, "Mo56": 3.153, "Mo59": 3.166}, "bader_charge": -0.06, "Mo 3d shift, eV": {"r²SCAN": -0.04, "LAK": -0.03, "PBEsol": -0.05}, "parts_of_PBEsol's_shift_eV": {"initial_state": 0.01, "final_state": -0.06}, "Mo 3d₅/₂ binding energy from the Fermi level, eV": {"r²SCAN": 228.04, "LAK": 228.09, "PBEsol": 228.08}}, {"atom": "Mo80", "place": "in the electrode's outer plane at interface 1", "bonds_angstrom": {"Al222": 2.63, "Mo67": 2.683, "Mo76": 2.715, "Mo79": 2.727, "Mo71": 2.788, "Al160": 2.798, "Mo49": 2.805, "Mo64": 2.821, "Al136": 3.094, "Mo78": 3.175, "Mo65": 3.205, "Mo59": 3.211, "Mo54": 3.23}, "bader_charge": -0.59, "Mo 3d shift, eV": {"r²SCAN": -0.16, "LAK": -0.15, "PBEsol": -0.17}, "parts_of_PBEsol's_shift_eV": {"initial_state": -0.16, "final_state": -0.01}, "Mo 3d₅/₂ binding energy from the Fermi level, eV": {"r²SCAN": 227.91, "LAK": 227.98, "PBEsol": 227.96}}, {"atom": "Mo13", "place": "in the electrode's outer plane at interface 2", "bonds_angstrom": {"O213": 2.408, "Mo9": 2.601, "Mo12": 2.617, "Mo14": 2.67, "Mo28": 2.802, "Mo31": 2.808, "Mo2": 2.919, "Mo29": 3.127, "Mo3": 3.149, "Mo8": 3.176, "Mo18": 3.253}, "bader_charge": 0.2, "Mo 3d shift, eV": {"r²SCAN": -0.03, "LAK": -0.04, "PBEsol": -0.04}, "parts_of_PBEsol's_shift_eV": {"initial_state": 0.09, "final_state": -0.13}, "Mo 3d₅/₂ binding energy from the Fermi level, eV": {"r²SCAN": 228.04, "LAK": 228.08, "PBEsol": 228.09}}, {"atom": "Mo1", "place": "in the electrode's outer plane at interface 2", "bonds_angstrom": {"O202": 2.114, "O137": 2.189, "Mo17": 2.676, "Mo2": 2.68, "Mo4": 2.694, "Mo20": 2.736, "Mo5": 3.11, "Mo18": 3.117, "Mo19": 3.181}, "bader_charge": 0.47, "Mo 3d shift, eV": {"r²SCAN": 0.17, "LAK": 0.15, "PBEsol": 0.16}, "parts_of_PBEsol's_shift_eV": {"initial_state": 0.31, "final_state": -0.15}, "Mo 3d₅/₂ binding energy from the Fermi level, eV": {"r²SCAN": 228.24, "LAK": 228.27, "PBEsol": 228.29}}, {"atom": "Mo2", "place": "in the electrode's outer plane at interface 2", "bonds_angstrom": {"O137": 2.081, "Mo5": 2.634, "Mo21": 2.662, "Mo1": 2.68, "Mo18": 2.699, "Mo3": 2.72, "Mo13": 2.919, "Al224": 3.036, "Mo20": 3.075, "Mo31": 3.121, "Mo6": 3.136}, "bader_charge": 0.23, "Mo 3d shift, eV": {"r²SCAN": 0.08, "LAK": 0.1, "PBEsol": 0.06}, "parts_of_PBEsol's_shift_eV": {"initial_state": 0.18, "final_state": -0.12}, "Mo 3d₅/₂ binding energy from the Fermi level, eV": {"r²SCAN": 228.16, "LAK": 228.22, "PBEsol": 228.19}}, {"atom": "Mo6", "place": "in the electrode's outer plane at interface 2", "bonds_angstrom": {"Mo26": 2.627, "Mo21": 2.659, "Mo7": 2.701, "Mo5": 2.717, "Mo10": 2.764, "Mo3": 2.845, "Al224": 2.877, "Al185": 2.999, "Mo25": 3.036, "Mo11": 3.106, "Mo2": 3.136, "Mo22": 3.143}, "bader_charge": -0.04, "Mo 3d shift, eV": {"r²SCAN": -0.19, "LAK": -0.17, "PBEsol": -0.2}, "parts_of_PBEsol's_shift_eV": {"initial_state": -0.1, "final_state": -0.1}, "Mo 3d₅/₂ binding energy from the Fermi level, eV": {"r²SCAN": 227.89, "LAK": 227.95, "PBEsol": 227.94}}, {"atom": "Mo44", "place": "4.4 Å into the electrode from the electrode's outer plane at interface 2", "bonds_angstrom": {"Mo33": 2.714, "Mo48": 2.723, "Mo27": 2.726, "Mo45": 2.731, "Mo40": 2.733, "Mo18": 2.747, "Mo50": 2.748, "Mo59": 2.771, "Mo60": 3.129, "Mo49": 3.13, "Mo47": 3.141, "Mo34": 3.148, "Mo17": 3.163, "Mo28": 3.169}, "bader_charge": 0.01, "Mo 3d shift, eV": {"r²SCAN": 0.01, "LAK": 0.0, "PBEsol": 0.01}, "parts_of_PBEsol's_shift_eV": {"initial_state": 0.01, "final_state": 0.0}, "Mo 3d₅/₂ binding energy from the Fermi level, eV": {"r²SCAN": 228.09, "LAK": 228.13, "PBEsol": 228.14}}], "agreement_of_the_functionals_on_those_shifts": {"margin": 0.1, "all methods": {"on_each_atom's_sign": {"agree": 5, "disagree": 0, "too_close_to_tell": 4}, "on_each_pair's_order": {"agree": 27, "disagree": 0, "too_close_to_tell": 9}}, "LAK against r²SCAN": {"on_each_atom's_sign": {"agree": 5, "disagree": 0, "too_close_to_tell": 4}, "on_each_pair's_order": {"agree": 28, "disagree": 0, "too_close_to_tell": 8}, "mean_difference": 0.00111, "mean_absolute_difference_as_percent_of_the_mean_size": 7.8, "mean_absolute_difference_in_changes_between_atoms_as_percent_of_their_mean_size": 7.4}, "PBEsol against r²SCAN": {"on_each_atom's_sign": {"agree": 5, "disagree": 0, "too_close_to_tell": 4}, "on_each_pair's_order": {"agree": 27, "disagree": 0, "too_close_to_tell": 9}, "mean_difference": -0.00333, "mean_absolute_difference_as_percent_of_the_mean_size": 7.8, "mean_absolute_difference_in_changes_between_atoms_as_percent_of_their_mean_size": 6.5}}, "PBEsol's initial-state shifts of all the Mo atoms, with no hole": [{"layer": "electrode", "bonded_to": "ten Mo and three Al", "atoms": 1, "mean_eV": -0.16}, {"layer": "electrode", "bonded_to": "ten Mo and two Al", "atoms": 4, "mean_eV": -0.24, "range_eV": [-0.39, -0.1]}, {"layer": "electrode", "bonded_to": "eight Mo, two Al and one O", "atoms": 1, "mean_eV": 0.01}, {"layer": "electrode", "bonded_to": "ten Mo and one Al", "atoms": 4, "mean_eV": -0.28, "range_eV": [-0.51, -0.15]}, {"layer": "electrode", "bonded_to": "ten Mo, one Al and one O", "atoms": 1, "mean_eV": 0.01}, {"layer": "electrode", "bonded_to": "nine Mo, one Al and one O", "atoms": 2, "mean_eV": 0.11, "range_eV": [0.05, 0.18]}, {"layer": "electrode", "bonded_to": "eight Mo, one Al and one O", "atoms": 3, "mean_eV": 0.0, "range_eV": [-0.06, 0.08]}, {"layer": "electrode", "bonded_to": "14 Mo", "atoms": 48, "mean_eV": -0.02, "range_eV": [-0.09, 0.03]}, {"layer": "electrode", "bonded_to": "ten Mo and one O", "atoms": 7, "mean_eV": 0.09, "range_eV": [-0.03, 0.2]}, {"layer": "electrode", "bonded_to": "nine Mo and one O", "atoms": 2, "mean_eV": 0.13, "range_eV": [0.0, 0.27]}, {"layer": "electrode", "bonded_to": "nine Mo and two O", "atoms": 1, "mean_eV": 0.17}, {"layer": "electrode", "bonded_to": "eight Mo and two O", "atoms": 1, "mean_eV": 0.25}, {"layer": "electrode", "bonded_to": "seven Mo and two O", "atoms": 3, "mean_eV": 0.28, "range_eV": [0.22, 0.32]}, {"layer": "electrode", "bonded_to": "six Mo and two O", "atoms": 2, "mean_eV": 0.22, "range_eV": [0.16, 0.29]}], "median minutes for one hole on 32 CPUs, with each functional starting from the last one's orbitals": {"PBEsol": 9.8, "r²SCAN": 5.4, "LAK": 5.2}, "run_times": ["single points of the ground state in VASP, in PBEsol, then r²SCAN, then LAK (245 atoms): 1,168 s on 32 vCPUs (AMD EPYC).", "single points with a core hole in VASP, in PBEsol, then r²SCAN, then LAK, 9 runs (245 atoms): 1,059 to 1,662 s each on 32 vCPUs (AMD EPYC, Intel Xeon)."]}